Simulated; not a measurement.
{"formula": "In2MoO4(TeO3)2", "space_group": "P2_1/c", "property": "point defect", "of": {"defect": "Pr on In's site", "site": ["In", "4e", 0.0312, 0.2079, 0.1863]}, "method": {"name": "r²SCAN+rVV10 supercell at one k-point, searched from several starting structures in PBEsol, relaxed in VASP, given its energies by single points in our DFT code, corrected for its size, and set against HSE06's band edges, with the 4f electrons of Pr held in the core, as many as Pr³⁺ has", "program": "VASP 6.6.1 for the supercells' structures, with our DFT code for their energies, our DFT code for the band edges and the permittivity, and pydefect 0.10.1 for the correction", "known_error": "This sort of defect wasn't checked systematically, but donors' levels deeper than 0.1 eV were 0.4 eV from measured ones on average, and anion vacancies' 0.6 eV; any level at which the 4f shell of Pr gains or loses an electron is missing, and so is any charge that needs one; formation energies were 0.5 eV off for Schottky and Frenkel pairs, nearly all in halides, and a like calculation of neutral oxygen vacancies was 0.8 eV off. All those tests but the oxygen vacancies' had VASP's energies for the supercells, and not our DFT code's. The cells weren't relaxed again in our DFT code, which would usually change the energies only slightly."}, "notes": ["Charges from +2 to −2 were calculated, in a supercell of 120 atoms whose images lie 10.7 Å apart. There, at one mean-value k-point, away from Γ, VASP relaxed 16 defect structures with PBEsol, and then, with r²SCAN+rVV10, the best at each charge that the defect held. A relaxation stops, often at its first step in the second functional, once it is predicted to gain under 4 meV more in the first or 8 meV in the second, and that gain is counted. One that runs out of steps may have up to 50 meV left. The size correction (after Kumagai and Oba) uses a static permittivity of 11.9 to 19.5 by axis. Of two sites it is on the one that is lowest at a charge of 0, by 0.21 eV in PBEsol. Its other charges were started only there, and on another site its levels may differ.", "The 4f electrons of Pr are held in the core, so any band edge, level or trapping that they would bring is left out.", "The remaining notes are on the crystal's structure and ground state.", "In a wide-gap oxide of Ti, V, Nb, Ta, Mo or W, the gap in r²SCAN+rVV10 is typically 0 to 15% below the measured edge of absorption, by our tests."], "structure": {"cell": {"a": 11.97, "b": 5.342, "c": 16.881, "beta": 131.83}, "sites": [["In", "4e", 0.0312, 0.2079, 0.1863], ["In", "4e", 0.1811, 0.7408, 0.1252], ["Mo", "4e", 0.3304, 0.7303, 0.3924], ["Te", "4e", 0.1879, 0.1945, 0.4657], ["Te", "4e", 0.3923, 0.2346, 0.7649], ["O", "4e", 0.0163, 0.1044, 0.9153], ["O", "4e", 0.0824, 0.0486, 0.3256], ["O", "4e", 0.1023, 0.5926, 0.9791], ["O", "4e", 0.189, 0.5306, 0.3732], ["O", "4e", 0.2067, 0.0759, 0.7186], ["O", "4e", 0.2549, 0.5686, 0.779], ["O", "4e", 0.2757, 0.0848, 0.134], ["O", "4e", 0.393, 0.5825, 0.9989], ["O", "4e", 0.3973, 0.5571, 0.2021], ["O", "4e", 0.48, 0.5783, 0.418]], "relaxed_in": "r²SCAN+rVV10", "starting_structure": "a measured one from the Crystallography Open Database"}, "values": {"host_band_gap_eV": 3.92, "stable_charges": [2, 0], "transition_levels": [{"charges": "+2/0", "above_valence_band_eV": 1.34, "below_conduction_band_eV": 2.58}], "formation_energy_with_fermi_level_at_valence_band_top_eV": {"+2": null, "+1": -0.13, "0": 0.68}, "formation_energy_with_fermi_level_in_mid_gap_eV": 0.68, "growth_for_these_energies": {"favours_the_defect": "most", "chemical_potentials_from_elements_at_0_K_eV": {"Pr": -8.51, "In": -2.94}, "in_equilibrium_with": ["solid In₂(TeO₃)₃ from the Materials Project", "solid Pr₂Mo₃O₁₂ from the Materials Project"]}}, "ground_state": {"method": "r²SCAN+rVV10", "program": "our DFT code", "energy_above_hull_meV_per_atom": 0, "magnetic_order": "none"}, "notes_on_the_results": {"notes": ["Aligned by the mean electrostatic potential, HSE06's valence-band top lies 0.54 eV below r²SCAN+rVV10's, and its conduction-band bottom 0.32 eV above r²SCAN+rVV10's, whose gap is 3.06 eV with the supercell's settings. These values leave out spin–orbit coupling, which hardly changes the ground state's gap. Unless it is said below, a deep level stays put while those edges move, so its depth changes by that edge's shift.", "The formation energies and levels are from single points in our DFT code with r²SCAN+rVV10, at the same k-point, on the structures that VASP relaxed: the perfect cell's and the defect's at charges of +2, +1 and 0, and also as the trapped hole distorts it. The elements' energies are our DFT code's too, as the chemical potentials are. The structures, the spins and the orbitals that decide which states count are VASP's. So are r²SCAN's own gap and band edges above. Our DFT code holds the 4f electrons of Pr in the core too, with an f projector that was set by agreement with VASP.", "The level (+2/0) takes more than one electron at once (negative U), and there the charge +1 lies 0.53 eV higher.", "At a charge of 0, it has 8 O at 2.33 to 2.67 Å, where In had 7 O at 2.12 to 2.49 Å. At a charge of +2, it has 8 O at 2.36 to 2.55 Å, where In had 7 O at 2.12 to 2.49 Å, and lies 0.3 Å off the site, and one O atom has moved 1.0 Å off its site.", "O₂ is taken as no richer than at 1000 K and 1 bar, and all else is at 0 K. With the Fermi level near enough to the valence-band top its energy is below zero, so it would form until it had pushed the Fermi level back.", "An electron that might trap itself beside it wasn't sought. This Pr has no valence electron left to give once the defect's charge is 0, so at +2 the further holes are on the host's atoms, some of which may have formed a new bond. Only the nearest neighbours are listed, so longer bonds may be left out. In such a compound of Mo, HSE06's gap may be too wide as well as too narrow, and the levels' depths err with it. The edges' error also passes into the formation energies of charged states, and of those with a shallow or localised carrier.", "With two or more holes, this defect may have a lower structure than the search found, since the atoms around it can then bond or move in more ways than were tried. So the values that this is likeliest to change aren't given, and the others are for the structures that were found."]}, "run_times": {"this_property": ["Our DFT code, r²SCAN single point, 2 runs (60 atoms): 42 s (60 k-points) and 2.1 min (12 k-points) on 16 vCPUs (Intel Xeon).", "Our DFT code, r²SCAN single point with band energies, 4 runs (60 atoms): from 67 s (12 k-points, bands at 37 k-points) to 91 s (12 k-points, bands at 20 k-points) on 16 vCPUs (Intel Xeon), summing to 5.1 min.", "Our DFT code, HSE06 single point with band energies (60 atoms, 8 k-points, bands at 1 k-point): 3.9 min on 32 vCPUs (Intel Xeon).", "Our DFT code, r²SCAN DFPT Γ-point phonons, permittivity and Born charges with their ground state (60 atoms, 12 k-points, 144-point k-mesh for the field's response in a reduced basis): 2.1 h on 32 vCPUs (Intel Xeon).", "pydefect, finite-size charge corrections, 23 runs: 2 to 9 s each on 4 vCPUs, summing to 77 s.", "Our DFT code, r²SCAN+rVV10 single point, 4 runs (120 atoms, 1 k-point): from 2.8 min (charged cell) to 3.5 min on 16 vCPUs (Intel Xeon), summing to 13 min.", "Our DFT code, r²SCAN+rVV10 single point (120 atoms, 1 k-point): 4.1 min on 4 vCPUs (Intel Xeon).", "Our DFT code, r²SCAN+rVV10 single point with band energies, 2 runs (60 atoms, 30 k-points): 5.8 min (bands at 12 k-points) and 7.0 min (bands at 4 k-points) on 4 vCPUs (Intel Xeon).", "Its runs, timed or not, include those on the perfect crystal, and any on an element, but not those behind its hull of competing phases."]}}